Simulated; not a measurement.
{"formula": "NaAg(NO2)2", "space_group": "Fdd2", "property": "band gap", "method": {"name": "HSE06, without phonons or spin–orbit coupling, but for the values that name the coupling", "program": "dft", "known_error": "In our tests on 80 compounds of Cu or Ag, HSE06 missed the measured gap by 0.35 eV on average, and was usually too narrow."}, "notes": ["HSE06's band edges were sought on its k-mesh, at points where the ground state's bands lie at or near their edges, and where its own levels pointed to a narrower gap. So a place that symmetry doesn't fix is usually taken from those bands, and is only rough.", "Coordinates of k are in the reciprocal axes of the conventional cell."], "values": {"band_gap_eV": 3.78, "gap_type": "indirect", "valence_top_at": "near k = (0.03, 0, 0.8)", "conduction_bottom_at": "near k = (0, 0.87, 0)", "least_direct_gap_eV": 3.93, "least_direct_gap_at": "near k = (0.01, 0.7, 0)", "band_gap_with_spin_orbit_eV": 3.76}, "structure": {"cell": {"a": 7.506, "b": 11.03, "c": 10.603}, "sites": [["Na", "8a", 0, 0, 0], ["Ag", "8a", 0, 0, 0.4864], ["N", "8a", 0, 0, 0.2782], ["N", "8a", 0, 0, 0.7559], ["O", "16b", 0.0383, 0.4084, 0.1913], ["O", "16b", 0.0303, 0.0939, 0.2156]], "relaxed_in": "r²SCAN", "starting_structure": "a measured one from the Crystallography Open Database"}, "ground_state": {"method": "r²SCAN", "program": "dft", "energy_above_hull_meV_per_atom": 143, "band_gap_eV": 2.38, "magnetic_order": "none"}, "notes_on_the_results": {"notes": ["The gap with spin–orbit coupling is HSE06's, less the 0.02 eV that the coupling takes from the gap in r²SCAN on this structure."]}, "run_times": {"this_property": ["HSE06 single point with band energies (16 atoms, 45 k-points, bands at 8 k-points): 40 s on 16 vCPUs (AMD EPYC).", "r²SCAN+SOC single point with band energies (16 atoms, 36 k-points, with a search for the band edges over many further k-points): 36 s on 16 vCPUs (AMD EPYC).", "Together these used 20 vCPU-minutes.", "Of these, the runs added for a study of the band edges with spin–orbit coupling (methods run: r²SCAN+SOC) used 9.6 vCPU-minutes.", "A calculation may also rest on runs that weren't added for it."]}}